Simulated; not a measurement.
{"formula": "La4IrAu2", "space_group": "C2/m", "property": "orbital make-up of the electronic states", "method": {"name": "r²SCAN, with Löwdin's projections of the states", "program": "our DFT code", "known_error": "In our tests on 61 crystals, our DFT code and VASP agreed within 0.05 eV on a centre and 1 point on a share nine times in ten, but another choice of orbitals often changes a share by 10 to 60% of itself, and typically moves a centre by 0.1 eV, or by 0.3 for an early metal's d and 0.7 for a metal's p."}, "notes": ["Our DFT code projects the states on free atoms' orbitals, made orthogonal by Löwdin's method, and our own script averages over energy, so counts and shares are approximate.", "A shell's centre is the mean energy of the middle 80% of its filled states, over all its element's atoms, and its marks are the means around their 10% and 90% points. Its count includes its share of the bonds, so a formally empty shell has one too.", "Energies are from the Fermi level, and states are counted down to −12 eV, or −17 for La 5d. A shell may have gaps between its marks, so its centre is a mean and needn't be a level. Weight in a distant band can pull a mark far out, and the centre too.", "Densities of states are of both spins, and are converged to about 5%, except beside narrow peaks and in dips. Those at the Fermi level are averaged over about 0.1 eV, so beside a steep edge they take in its tail.", "The rest of the states lies in shells that aren't named, such as most elements' outer s, or in no orbital, as between the atoms. Most metals' empty p shells aren't projected on, so their neighbours' counts and shares take in part of that weight.", "The d shell of La is wide enough to take in part of the neighbours' states, so its weight in the filled states and at the Fermi level can be too high.", "The f shell of La is empty in the free atom, so its count is mixed in from other states, and its weight in the filled states and at the Fermi level depends much on the projection.", "These states are calculated without spin–orbit coupling, which would split Au 5d and Ir 5d."], "caution": "The crystal's structure or ground state is in some doubt; see the notes after the results.", "structure": {"cell": {"a": 14.771, "b": 4.589, "c": 6.412, "beta": 100.04}, "sites": [["La", "4i", 0.1575, 0, 0.3136], ["La", "4i", 0.4178, 0, 0.1911], ["Ir", "2a", 0, 0, 0], ["Au", "4i", 0.2302, 0, 0.8415]], "relaxed_in": "r²SCAN", "starting_structure": "a calculated one from the Alexandria database"}, "values": {"filled_shells": {"La 5d": {"electrons_per_atom": 2.1, "centre_eV": -2.05, "lower_mark_eV": -4.9, "upper_mark_eV": -0.2}, "La 4f": {"electrons_per_atom": 0.2, "centre_eV": -2.2, "lower_mark_eV": -4.8, "upper_mark_eV": -0.2}, "Ir 5d": {"electrons_per_atom": 8.0, "centre_eV": -2.87, "lower_mark_eV": -3.3, "upper_mark_eV": -2.4}, "Au 5d": {"electrons_per_atom": 9.5, "centre_eV": -5.05, "lower_mark_eV": -5.7, "upper_mark_eV": -4.2}}, "states_at_the_fermi_level_per_eV_per_atom": 0.88, "mean_states_per_eV_per_atom_in_ranges_from_the_fermi_level": {"−1.5 to 0 eV": 0.61, "−0.3 to 0 eV": 0.92, "0 to 0.3 eV": 1.01, "0 to 1.5 eV": 1.25}, "shares_at_the_fermi_level_percent": {"La 5d": 69, "La 4f": 7, "Ir 5d": 2, "Au 5d": 2, "the rest": 20}, "states_at_the_fermi_level_per_eV_per_atom_of_its_element": {"La 5d": 1.07, "La 4f": 0.1, "Ir 5d": 0.14, "Au 5d": 0.061}}, "ground_state": {"method": "r²SCAN", "program": "our DFT code", "energy_above_hull_meV_per_atom": 60, "magnetic_order": "ferromagnetic", "kind_of_order_is_decided_in_this_method": false}, "notes_on_the_results": {"notes": ["Within 1.5 eV of the Fermi level the density of states, per eV and atom and averaged over about 0.1 eV, is highest (1.92) at the upper end of that range. Within 1.5 eV of the Fermi level it is lowest (0.45) at −1.40 eV.", "The remaining notes are on the crystal's structure and ground state.", "The magnetic order is undecided, since the lowest states are too close to rank with confidence. DFT often gives a metal weak moments that the real one lacks, so this one's may not be real."]}, "run_times": {"this_property": ["Our DFT code, r²SCAN single point with density of states (7 atoms, 384 k-points, 2,475-point k-mesh for the density of states, spin-polarised): 2.0 min on 16 vCPUs (AMD EPYC)."]}}